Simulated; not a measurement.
{"formula": "K3B6O10Br", "space_group": "R3m", "property": "relaxed structure and ground state", "method": {"name": "r²SCAN+D4", "program": "dft", "in_general": "The crystal is relaxed with density functional theory in a plane-wave PAW code, using r²SCAN+D4, with spin. That is r²SCAN, a meta-GGA functional, with the D4 correction for dispersion forces. DFT starts from a learned potential's guess (PET-MAD or PET-OMat) where that lies near the starting structure, and from the starting structure too where the guess goes far. A few collinear magnetic orders are tried wherever a moment survives, and the relaxation keeps the starting symmetry unless such an order lowers it. All this is at 0 K, for perfectly ordered crystals, without zero-point energy, spin–orbit coupling or a Hubbard U. D4 adds an attraction between pairs of atoms, whose strength goes by their elements, their numbers of neighbours and their estimated charges, and a term for triples. For many elements the pairs' strength can change abruptly with the number of neighbours, which put steps of up to 40 meV per atom in the energies of their measured crystals as we scaled the cells. Such steps turned up with Be, Na, Mg, K, Ca, Cr, Mn, Fe, Co, Ni, Rb, Sr, Tc, Ru, Pd, In, Sn, Cs, Ba, Eu, Re, Os, Tl and Pb, though seldom with some of them. Smaller ones, of up to about 7 meV per atom, also turned up with some of the other elements, most often Mo and W."}, "notes": ["The dispersion term of r²SCAN+D4 can change abruptly with an atom's number of neighbours. As we scaled measured crystals' cells, this put steps of up to 12 meV per atom in the energies of some with K. We didn't check this crystal or its elements' references for such a step. One could make its cell and energy wrong."], "structure": {"cell": {"a": 10.095, "c": 8.802}, "sites": [["K", "9b", 0.1526, 0.8474, 0], ["B", "9b", 0.1504, 0.8496, 0.5544], ["B", "9b", 0.2462, 0.7538, 0.336], ["O", "3a", 0, 0, 0.6614], ["O", "9b", 0.2228, 0.7772, 0.4942], ["O", "18c", 0.0998, 0.4324, 0.2574], ["Br", "3a", 0, 0, 0.2219]], "relaxed_in": "r²SCAN+D4", "starting_structure": "a measured one from the Crystallography Open Database", "before_relaxation": {"space_group": "R3m", "cell": {"a": 10.125, "c": 8.869}, "sites": [["K", "9b", 0.1531, 0.8469, 0], ["B", "9b", 0.1499, 0.8501, 0.5553], ["B", "9b", 0.2463, 0.7537, 0.3378], ["O", "3a", 0, 0, 0.6652], ["O", "9b", 0.2218, 0.7782, 0.4939], ["O", "18c", 0.1006, 0.4331, 0.2584], ["Br", "3a", 0, 0, 0.2214]]}}, "values": {"volume_Å3_per_atom": 12.95, "density_g_per_cm3": 2.71, "formation_energy_eV_per_atom": -2.553, "band_gap_eV": 5.96, "least_direct_gap_eV": 5.96, "magnetic_order": "none"}, "measured": ["Measured at an unlisted temperature: a = 10.125 Å and c = 8.869 Å (Xia et al., Journal of Applied Crystallography, 2016; COD 2300613). The relaxed volume is 1.3% smaller. In the measured cell, the relaxed fractional coordinates put every atom within 0.03 Å of its measured place."], "notes_on_the_results": {"notes": ["Relaxed K₃B₆O₁₀Br: space group R3m, 20 atoms in the primitive cell, 12.95 Å³ per atom, 2.71 g/cm³", "Neighbours: K has 6 O (4 at 2.78 and 2 at 2.83 Å) and 2 Br at 3.31 Å. B1 has 3 O (2 at 1.36 and 1 at 1.37 Å). B2 has 4 O (1 at 1.45, 2 at 1.46 and 1 at 1.53 Å). O1 has 3 B at 1.53 Å. O2 and O3 have 2 B at 1.36 to 1.46 Å (125 to 129° apart) and 2 K at 2.78 to 2.83 Å. Br has 6 K at 3.31 Å. The shortest K–B distance is 3.13 Å.", "Formation energy: −2.553 eV per atom, from bcc K (space group Im-3m), α-rhombohedral B (space group R-3m), O₂ molecules and solid Br₂ (space group Cmce).", "Magnetism: no moments survive from a start with parallel spins.", "Band gap (r²SCAN+D4): 5.96 eV, direct, at Γ."]}, "run_times": {"this_calculation": ["r²SCAN+D4 single point, 2 runs (20 atoms): 15 s (54 k-points, spin-polarised) and 15 s (160 k-points) on 4 vCPUs (AMD EPYC).", "r²SCAN+D4 relaxation (20 atoms, 54 k-points, 6 steps): 6 s on 16 vCPUs (AMD EPYC).", "r²SCAN+D4 single point with band energies (20 atoms, 54 k-points, bands at 44 k-points): 21 s on 16 vCPUs (Intel Xeon).", "r²SCAN+D4 single point with band energies (20 atoms, 54 k-points, bands at 3 k-points): 7 s on 4 vCPUs (AMD EPYC).", "Together these used 9.7 vCPU-minutes."]}}